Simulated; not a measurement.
{"formula": "BaSrZn4", "space_group": "Imm2", "property": "plasma frequency and Fermi velocity", "method": {"name": "r²SCAN", "program": "The DFT code and BoltzTraP2 26.3.1", "known_error": "In our tests on 28 metals, its plasma frequencies missed the measured ones by 13% in the median and were mostly too high, most of all in the magnets Fe and FeSn, at 1.7 and 2.6 times the measured."}, "notes": ["BoltzTraP2 interpolated the bands from 1619 irreducible k-points. The sums over the Fermi surface are at 300 K, without spin–orbit coupling. The plasma frequency is Drude's, unscreened. All electrons are taken to have one mean free path λ, which isn't calculated. Correlations that make electrons heavier are left out."], "values": {"plasma_frequency_eV": 3.23, "rms_fermi_velocity_1e5_m_per_s": 4.38, "resistivity_times_mean_free_path_1e-16_ohm_m2": 25.2, "lowest_plasma_frequency_eV": 2.99, "highest_plasma_frequency_eV": 3.62, "resistivity_times_mean_free_path_along_best_axis_1e-16_ohm_m2": 21.2, "resistivity_times_mean_free_path_along_worst_axis_1e-16_ohm_m2": 33.0}, "structure": {"cell": {"a": 4.89, "b": 7.905, "c": 7.65}, "sites": [["Ba", "2a", 0, 0, 0], ["Sr", "2b", 0, 0.5, 0.1152], ["Zn", "4d", 0, 0.1719, 0.4047], ["Zn", "4d", 0, 0.3251, 0.7239]], "relaxed_in": "r²SCAN", "starting_structure": "a calculated one from the Open Quantum Materials Database"}, "ground_state": {"method": "r²SCAN", "program": "dft", "energy_above_hull_meV_per_atom": 25, "magnetic_order": "none"}, "notes_on_the_results": {"notes": ["The plasma frequency is 3.62 eV along a, 3.05 along b and 2.99 along c, with a root mean square of 3.23. On their own k-mesh, these sums have 0.51 states per eV and atom at the Fermi level.", "The resistivity times λ is 21.2 × 10⁻¹⁶ Ω m² along a, 24.1 along b and 33.0 along c, with a harmonic mean of 25.2.", "The remaining notes are on the crystal's structure and ground state.", "Another structure of this formula, one from Alexandria in space group Immm, lies 6 meV per atom below the crystal."]}, "run_times": {"this_property": ["r²SCAN single point with band energies (6 atoms, 320 k-points, bands at 89 k-points): 25 s on 4 vCPUs (Intel Xeon).", "r²SCAN single point with band energies, 6 runs (6 atoms, 320 k-points): from 9 s (bands at 231 k-points) to 31 s (bands at 1,619 k-points) on 16 vCPUs (AMD EPYC), summing to 1.7 min.", "BoltzTraP2, band interpolation and Boltzmann transport, 4 runs (6 atoms, 4 bands): from 5 s (89 irreducible k-points) to 15 s (1,619 irreducible k-points) on 4 vCPUs (AMD EPYC), summing to 34 s.", "Together these used 31 vCPU-minutes."]}}